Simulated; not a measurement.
{"formula": "Mg3Pd2In2", "space_group": "R-3m", "property": "plasma frequency and Fermi velocity", "method": {"name": "r²SCAN", "program": "The DFT code and BoltzTraP2 26.3.1", "known_error": "In our tests on 28 metals, its plasma frequencies missed the measured ones by 13% in the median and were mostly too high, most of all in the magnets Fe and FeSn, at 1.7 and 2.6 times the measured."}, "notes": ["BoltzTraP2 interpolated the bands from 1161 irreducible k-points. The sums over the Fermi surface are at 300 K, without spin–orbit coupling. The plasma frequency is Drude's, unscreened. All electrons are taken to have one mean free path λ, which isn't calculated. Correlations that make electrons heavier are left out."], "structure": {"cell": {"a": 4.657, "c": 21.451}, "sites": [["Mg", "3a", 0, 0, 0], ["Mg", "6c", 0, 0, 0.1361], ["Pd", "6c", 0, 0, 0.2622], ["In", "6c", 0, 0, 0.4009]], "relaxed_in": "r²SCAN", "starting_structure": "a calculated one from the Alexandria database"}, "values": {"plasma_frequency_eV": 6.3, "rms_fermi_velocity_1e5_m_per_s": 10.6, "resistivity_times_mean_free_path_1e-16_ohm_m2": 13.7, "lowest_plasma_frequency_eV": 3.49, "highest_plasma_frequency_eV": 7.31, "resistivity_times_mean_free_path_along_best_axis_1e-16_ohm_m2": 10.4, "resistivity_times_mean_free_path_along_worst_axis_1e-16_ohm_m2": 36.9}, "ground_state": {"method": "r²SCAN", "program": "dft", "energy_above_hull_meV_per_atom": 0, "magnetic_order": "none"}, "notes_on_the_results": {"notes": ["The plasma frequency is 7.31 eV in the ab plane and 3.49 along c, with a root mean square of 6.30. On their own k-mesh, these sums have 0.26 states per eV and atom at the Fermi level.", "The resistivity times λ is 10.4 × 10⁻¹⁶ Ω m² in the ab plane and 36.9 along c, with a harmonic mean of 13.7.", "The remaining notes are on the crystal's structure and ground state.", "The crystal's relaxation began in space group C2/m with 7 atoms in the primitive cell, and ended within 0.03 Å of the higher symmetry of space group R-3m."]}, "run_times": {"this_property": ["r²SCAN single point with band energies, 5 runs (7 atoms, 375 k-points): from 10 s (bands at 152 k-points) to 15 s (bands at 1,161 k-points) on 16 vCPUs (AMD EPYC), summing to 64 s.", "BoltzTraP2, band interpolation and Boltzmann transport, 3 runs (7 atoms, 5 bands): from 12 s (429 irreducible k-points) to 16 s (1,161 irreducible k-points) on 4 vCPUs (AMD EPYC), summing to 42 s.", "Together these used 20 vCPU-minutes."]}}